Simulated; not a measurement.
{"material": "amorphous Sc₀.₈Ta₀.₂O₁.₇ on Ge", "family": "amorphous insulators on silicon, germanium and other cubic channels", "design": {"channel": "Ge", "host": "Sc", "guest": "Ta", "share": 0.2, "nitrogen": 0}, "what": "one periodic stack of amorphous Sc₀.₈Ta₀.₂O₁.₇ and Ge(001), with two interfaces", "formula": "Sc37Ta9Ge88O94", "method": "A stack is periodic, with two abrupt interfaces on Ge(001), and has no native oxide, interlayer, hydrogen or fixed charge. The insulator has just enough extra anions to take the electrons of the faces' cut bonds. The insulator was melted and quenched between the faces by the learned potential PET-MAD, with every mass set to 25 u, under restraints that keep the channel whole, its back bonds free of anions, the anions apart and the film unpolarised. Then r²SCAN relaxed it for up to about eight steps at one k-point, with the channel's inner planes held, and lined up the two sides by the potentials at their atoms. The insulator's edges are medians over 6 cells of the glass alone, which PET-MAD quenched and r²SCAN relaxed. They are from PBE0 with 1/ε∞ of exact exchange, in one snapshot of PET-MAD's zero-point and 300 K vibrations. The channel's edges are HSE06's at r²SCAN's lattice, with the valence edge raised as spin–orbit coupling raises r²SCAN's. The code is our DFT code, but for the channel's lattice and spin–orbit shift and the glass's ε∞, which are VASP's.", "check_against_measurements": {"summary": "This method failed its check, against internal photoemission from one group on 12 channels and photoemission from seven groups on silicon. Between channels, a change in the insulator's conduction edge over the channel's valence edge was 0.68 eV off (root mean square), where 0.5 was allowed and predicting no change gives 0.70. A change of insulator was 0.69 eV off for electrons, against 0.64, and 0.87 for holes, against 0.92. Without silica, both were about twice as far off as predicting no change. Against internal photoemission, the conduction edges of insulators other than silica lay 0.5 eV too low on silicon, on average, and 0.5 eV too high on germanium. Barriers for holes were 0.7 eV too high on average, and Al₂O₃'s and HfO₂'s on silicon 0.9 to 2.3 eV too high. Nine of the alloy channels weren't compared, SiGe among them. The channel's gap, which the barrier for electrons subtracts, is unchecked, as are the density, the permittivity and the bonds.", "properties": {}}, "caveats": ["The potential feels no long-range field, and it sets where the ions near the interface end up, and so the interface's dipole. Melting eight pairs again in r²SCAN moved their mean barriers by up to 0.7 eV, and the standard errors leave that out.", "A stack has a gap if r²SCAN gives it over 0.3 eV at its one k-point. The others are averaged in, and the mean is unsound if they are the majority.", "By our own rule, a cell is partly crystallised if its cations' strongest Bragg peak is over half a perfect crystal's. Glassy ones have 0.15 to 0.4 of it, and some lie between.", "The hybrid's gaps of these glasses can miss those of real films by about 2 eV either way. Silica's is 9.9 eV against a measured 8.9 (Afanas'ev and Stesmans, 2000)."], "this_stack": {"electron_barrier_ev": 2.862, "hole_barrier_ev": 2.296, "r2scan_gap_at_one_k_point_ev": 0.865}, "mean_of_all_stacks": {"electron_barrier_ev": 2.511, "hole_barrier_ev": 2.648, "percent_with_a_gap": 90.0}, "partly_crystallised": false, "strongest_bragg_peak_of_the_cations": 0.344, "mean_atom_of_the_channel_faces": {"bonds_to_insulator_anions": 2.0, "bonds_to_insulator_cations": 0.0, "bonds_along_the_face": 0.0, "share_with_under_four_bonds": 0.0}, "largest_force_left_ev_angstrom": 0.096, "quench_ps": 14.1, "structure_from_learned_potential": {"lattice_angstrom": [[11.361, 0.0, 0.0], [0.0, 11.361, 0.0], [0.0, 0.0, 30.97]], "sites_fractional": [["Ge", 0.0072, 0.0336, 0.4639], ["Ge", 0.2278, 0.2341, 0.4653], ["Ge", 0.9796, 0.4992, 0.4618], ["Ge", 0.2773, 0.7739, 0.4622], ["Ge", 0.4975, 0.9769, 0.4618], ["Ge", 0.7773, 0.2761, 0.4581], ["Ge", 0.5238, 0.5148, 0.4624], ["Ge", 0.7364, 0.7405, 0.453], ["Ge", 0.1267, 0.3799, 0.4181], ["Ge", 0.3747, 0.1248, 0.4197], ["Ge", 0.1235, 0.8842, 0.4199], ["Ge", 0.379, 0.6258, 0.4163], ["Ge", 0.6265, 0.3759, 0.4144], ["Ge", 0.8812, 0.1337, 0.4118], ["Ge", 0.6241, 0.878, 0.4093], ["Ge", 0.8784, 0.6285, 0.4109], ["Ge", 0.0054, 0.2585, 0.3674], ["Ge", 0.2515, 0.0014, 0.3703], ["Ge", 0.0065, 0.757, 0.3692], ["Ge", 0.2514, 0.5016, 0.3702], ["Ge", 0.4981, 0.2482, 0.3704], ["Ge", 0.7539, 0.0051, 0.3675], ["Ge", 0.4987, 0.7484, 0.3667], ["Ge", 0.7501, 0.5004, 0.367], ["Ge", 0.125, 0.125, 0.321], ["Ge", 0.375, 0.375, 0.321], ["Ge", 0.125, 0.625, 0.321], ["Ge", 0.375, 0.875, 0.321], ["Ge", 0.625, 0.125, 0.321], ["Ge", 0.875, 0.375, 0.321], ["Ge", 0.625, 0.625, 0.321], ["Ge", 0.875, 0.875, 0.321], ["Ge", 0.0, 0.0, 0.2751], ["Ge", 0.25, 0.25, 0.2751], ["Ge", 0.0, 0.5, 0.2751], ["Ge", 0.25, 0.75, 0.2751], ["Ge", 0.5, 0.0, 0.2751], ["Ge", 0.75, 0.25, 0.2751], ["Ge", 0.5, 0.5, 0.2751], ["Ge", 0.75, 0.75, 0.2751], ["Ge", 0.125, 0.375, 0.2293], ["Ge", 0.375, 0.125, 0.2293], ["Ge", 0.125, 0.875, 0.2293], ["Ge", 0.375, 0.625, 0.2293], ["Ge", 0.625, 0.375, 0.2293], ["Ge", 0.875, 0.125, 0.2293], ["Ge", 0.625, 0.875, 0.2293], ["Ge", 0.875, 0.625, 0.2293], ["Ge", 0.0, 0.25, 0.1834], ["Ge", 0.25, 0.0, 0.1834], ["Ge", 0.0, 0.75, 0.1834], ["Ge", 0.25, 0.5, 0.1834], ["Ge", 0.5, 0.25, 0.1834], ["Ge", 0.75, 0.0, 0.1834], ["Ge", 0.5, 0.75, 0.1834], ["Ge", 0.75, 0.5, 0.1834], ["Ge", 0.125, 0.125, 0.1376], ["Ge", 0.375, 0.375, 0.1376], ["Ge", 0.125, 0.625, 0.1376], ["Ge", 0.375, 0.875, 0.1376], ["Ge", 0.625, 0.125, 0.1376], ["Ge", 0.875, 0.375, 0.1376], ["Ge", 0.625, 0.625, 0.1376], ["Ge", 0.875, 0.875, 0.1376], ["Ge", 0.9952, 0.0035, 0.0908], ["Ge", 0.2508, 0.2515, 0.0913], ["Ge", 0.9961, 0.5028, 0.0896], ["Ge", 0.2488, 0.748, 0.0892], ["Ge", 0.5008, 0.001, 0.0909], ["Ge", 0.7481, 0.2532, 0.0883], ["Ge", 0.4942, 0.5054, 0.0891], ["Ge", 0.7499, 0.7487, 0.0916], ["Ge", 0.1203, 0.3734, 0.0454], ["Ge", 0.388, 0.1374, 0.0455], ["Ge", 0.1135, 0.8693, 0.0459], ["Ge", 0.3656, 0.6252, 0.0385], ["Ge", 0.6218, 0.3825, 0.0428], ["Ge", 0.8688, 0.1225, 0.0417], ["Ge", 0.6196, 0.8682, 0.0467], ["Ge", 0.8717, 0.6285, 0.0429], ["Ge", 0.0182, 0.2313, 0.9971], ["Ge", 0.241, 0.0133, 0.0117], ["Ge", 0.9698, 0.7743, 0.9946], ["Ge", 0.2432, 0.481, 0.9942], ["Ge", 0.4829, 0.2836, 0.9935], ["Ge", 0.7504, 0.9784, 0.0002], ["Ge", 0.5168, 0.7348, 0.995], ["Ge", 0.7288, 0.5246, 0.9957], ["O", 0.394, 0.5769, 0.9154], ["Sc", 0.7942, 0.7797, 0.6189], ["O", 0.3914, 0.8708, 0.4827], ["Sc", 0.3856, 0.3898, 0.5522], ["O", 0.3044, 0.5309, 0.5786], ["Sc", 0.9155, 0.1551, 0.8759], ["O", 0.2346, 0.1319, 0.6368], ["Sc", 0.9742, 0.3507, 0.645], ["O", 0.8669, 0.5074, 0.7658], ["O", 0.7541, 0.2208, 0.8942], ["O", 0.1535, 0.7956, 0.7131], ["Sc", 0.5466, 0.174, 0.6237], ["Ta", 0.7725, 0.262, 0.5707], ["O", 0.2305, 0.703, 0.5112], ["Sc", 0.6379, 0.6752, 0.5427], ["Sc", 0.8278, 0.6689, 0.9089], ["Sc", 0.6594, 0.0745, 0.8963], ["O", 0.7768, 0.2719, 0.7409], ["O", 0.6901, 0.7533, 0.8841], ["Sc", 0.9464, 0.6139, 0.8232], ["O", 0.4687, 0.025, 0.6051], ["O", 0.6295, 0.9715, 0.8347], ["Ta", 0.9271, 0.5649, 0.5714], ["O", 0.4655, 0.7109, 0.5588], ["Sc", 0.4219, 0.3989, 0.9073], ["Ta", 0.4275, 0.516, 0.7261], ["O", 0.9973, 0.7305, 0.9411], ["Sc", 0.3202, 0.2727, 0.6556], ["Sc", 0.6311, 0.1585, 0.7272], ["O", 0.478, 0.0491, 0.8916], ["O", 0.861, 0.4049, 0.5704], ["O", 0.5256, 0.2689, 0.7686], ["Sc", 0.0649, 0.7873, 0.6498], ["O", 0.1567, 0.3522, 0.6499], ["O", 0.644, 0.3167, 0.5971], ["O", 0.3758, 0.8304, 0.6594], ["O", 0.2279, 0.7824, 0.8956], ["O", 0.3922, 0.6732, 0.7234], ["O", 0.1138, 0.873, 0.8246], ["O", 0.2762, 0.634, 0.8294], ["Sc", 0.0916, 0.3724, 0.8919], ["O", 0.0742, 0.5362, 0.8577], ["Sc", 0.0416, 0.8553, 0.7678], ["O", 0.2949, 0.1424, 0.8016], ["O", 0.0644, 0.0432, 0.7513], ["O", 0.8204, 0.5542, 0.8631], ["O", 0.9062, 0.9989, 0.5038], ["O", 0.8214, 0.0037, 0.8745], ["Sc", 0.3018, 0.9743, 0.628], ["Sc", 0.1242, 0.0891, 0.6858], ["O", 0.7615, 0.6162, 0.5819], ["O", 0.6557, 0.8303, 0.5762], ["Ta", 0.5535, 0.3782, 0.8133], ["O", 0.9035, 0.7544, 0.6891], ["Sc", 0.901, 0.1315, 0.7382], ["O", 0.5164, 0.0292, 0.7582], ["O", 0.7155, 0.0944, 0.5814], ["O", 0.4804, 0.7929, 0.9441], ["Sc", 0.204, 0.5206, 0.6386], ["O", 0.3639, 0.8579, 0.775], ["O", 0.9225, 0.761, 0.8622], ["O", 0.4914, 0.5136, 0.7888], ["Ta", 0.3135, 0.8301, 0.7137], ["O", 0.1274, 0.9389, 0.6443], ["O", 0.7383, 0.2302, 0.5105], ["O", 0.8764, 0.3882, 0.4744], ["O", 0.0264, 0.2485, 0.9396], ["Sc", 0.2315, 0.6017, 0.8946], ["O", 0.9563, 0.7132, 0.6005], ["O", 0.5089, 0.4781, 0.517], ["O", 0.6713, 0.0343, 0.958], ["O", 0.7959, 0.4979, 0.9453], ["O", 0.0842, 0.3504, 0.7858], ["Sc", 0.7703, 0.8659, 0.727], ["O", 0.3677, 0.391, 0.9787], ["O", 0.7533, 0.0342, 0.7401], ["O", 0.8631, 0.9299, 0.5949], ["Sc", 0.4915, 0.9032, 0.5622], ["O", 0.6349, 0.8042, 0.7679], ["Ta", 0.5287, 0.8985, 0.7959], ["O", 0.47, 0.1927, 0.6857], ["O", 0.4517, 0.8165, 0.8517], ["O", 0.2925, 0.3071, 0.5082], ["Sc", 0.276, 0.8009, 0.8298], ["O", 0.5793, 0.9852, 0.5108], ["Sc", 0.7521, 0.4011, 0.8873], ["Sc", 0.7824, 0.8683, 0.84], ["Sc", 0.7521, 0.4353, 0.7199], ["Sc", 0.891, 0.3434, 0.8002], ["O", 0.9329, 0.0454, 0.6781], ["Sc", 0.2092, 0.4827, 0.811], ["Sc", 0.3737, 0.1382, 0.7428], ["O", 0.0424, 0.4957, 0.6054], ["O", 0.3531, 0.4592, 0.6741], ["Ta", 0.2988, 0.7031, 0.5672], ["O", 0.6307, 0.6315, 0.4747], ["O", 0.119, 0.1309, 0.4847], ["O", 0.6896, 0.1416, 0.6645], ["O", 0.9264, 0.3454, 0.8646], ["O", 0.7162, 0.3655, 0.8197], ["O", 0.8488, 0.868, 0.98], ["O", 0.929, 0.1699, 0.8051], ["Sc", 0.9631, 0.6021, 0.7187], ["O", 0.0279, 0.0119, 0.9137], ["O", 0.8864, 0.2081, 0.6153], ["Sc", 0.1449, 0.3712, 0.7209], ["O", 0.8707, 0.8554, 0.7807], ["O", 0.2742, 0.9831, 0.9571], ["O", 0.5761, 0.482, 0.8764], ["O", 0.4664, 0.2926, 0.8544], ["O", 0.2941, 0.9989, 0.7092], ["O", 0.9838, 0.5714, 0.5138], ["O", 0.1376, 0.123, 0.9896], ["Sc", 0.3618, 0.1527, 0.8618], ["Sc", 0.0602, 0.8522, 0.8888], ["O", 0.0373, 0.6723, 0.7727], ["O", 0.1093, 0.5403, 0.6951], ["Ta", 0.8095, 0.0448, 0.6381], ["O", 0.1972, 0.6977, 0.6175], ["O", 0.1061, 0.1924, 0.8658], ["O", 0.2922, 0.4428, 0.7558], ["O", 0.3108, 0.8721, 0.5726], ["O", 0.8701, 0.4722, 0.6761], ["O", 0.2865, 0.2264, 0.9172], ["O", 0.5856, 0.4829, 0.7108], ["O", 0.2365, 0.223, 0.7177], ["O", 0.4148, 0.2844, 0.6009], ["O", 0.005, 0.2561, 0.702], ["Ta", 0.1676, 0.1071, 0.9212], ["Sc", 0.1186, 0.1684, 0.798], ["Sc", 0.3843, 0.9111, 0.9099], ["O", 0.1627, 0.4949, 0.9454], ["Sc", 0.7656, 0.9531, 0.5379], ["O", 0.251, 0.013, 0.8792], ["O", 0.537, 0.2851, 0.9415], ["O", 0.626, 0.6331, 0.9738], ["Sc", 0.5335, 0.666, 0.89], ["O", 0.7327, 0.9029, 0.6624], ["O", 0.26, 0.417, 0.8677], ["O", 0.7627, 0.7851, 0.5065]]}, "structure_after_r2scan": {"lattice_angstrom": [[11.361, 0.0, 0.0], [0.0, 11.361, 0.0], [0.0, 0.0, 30.97]], "sites_fractional": [["Ge", 0.0077, 0.0308, 0.4617], ["Ge", 0.2288, 0.2289, 0.4638], ["Ge", 0.9777, 0.4939, 0.4617], ["Ge", 0.2772, 0.7681, 0.461], ["Ge", 0.4943, 0.9724, 0.459], ["Ge", 0.7765, 0.2698, 0.4567], ["Ge", 0.5233, 0.5107, 0.4598], ["Ge", 0.7351, 0.7379, 0.4505], ["Ge", 0.1274, 0.3778, 0.4186], ["Ge", 0.3735, 0.1216, 0.4183], ["Ge", 0.1241, 0.88, 0.42], ["Ge", 0.3783, 0.6229, 0.4153], ["Ge", 0.6266, 0.3713, 0.4136], ["Ge", 0.8823, 0.1312, 0.4104], ["Ge", 0.624, 0.876, 0.4077], ["Ge", 0.8795, 0.6255, 0.4111], ["Ge", 0.0053, 0.2588, 0.3668], ["Ge", 0.2501, 0.9985, 0.3695], ["Ge", 0.0059, 0.7551, 0.3684], ["Ge", 0.2497, 0.4999, 0.3691], ["Ge", 0.4973, 0.2464, 0.369], ["Ge", 0.7537, 0.0046, 0.3662], ["Ge", 0.4977, 0.7465, 0.3657], ["Ge", 0.7499, 0.4988, 0.3668], ["Ge", 0.125, 0.125, 0.321], ["Ge", 0.375, 0.375, 0.321], ["Ge", 0.125, 0.625, 0.321], ["Ge", 0.375, 0.875, 0.321], ["Ge", 0.625, 0.125, 0.321], ["Ge", 0.875, 0.375, 0.321], ["Ge", 0.625, 0.625, 0.321], ["Ge", 0.875, 0.875, 0.321], ["Ge", 0.0, 0.0, 0.2751], ["Ge", 0.25, 0.25, 0.2751], ["Ge", 0.0, 0.5, 0.2751], ["Ge", 0.25, 0.75, 0.2751], ["Ge", 0.5, 0.0, 0.2751], ["Ge", 0.75, 0.25, 0.2751], ["Ge", 0.5, 0.5, 0.2751], ["Ge", 0.75, 0.75, 0.2751], ["Ge", 0.125, 0.375, 0.2293], ["Ge", 0.375, 0.125, 0.2293], ["Ge", 0.125, 0.875, 0.2293], ["Ge", 0.375, 0.625, 0.2293], ["Ge", 0.625, 0.375, 0.2293], ["Ge", 0.875, 0.125, 0.2293], ["Ge", 0.625, 0.875, 0.2293], ["Ge", 0.875, 0.625, 0.2293], ["Ge", 0.0, 0.25, 0.1834], ["Ge", 0.25, 0.0, 0.1834], ["Ge", 0.0, 0.75, 0.1834], ["Ge", 0.25, 0.5, 0.1834], ["Ge", 0.5, 0.25, 0.1834], ["Ge", 0.75, 0.0, 0.1834], ["Ge", 0.5, 0.75, 0.1834], ["Ge", 0.75, 0.5, 0.1834], ["Ge", 0.125, 0.125, 0.1376], ["Ge", 0.375, 0.375, 0.1376], ["Ge", 0.125, 0.625, 0.1376], ["Ge", 0.375, 0.875, 0.1376], ["Ge", 0.625, 0.125, 0.1376], ["Ge", 0.875, 0.375, 0.1376], ["Ge", 0.625, 0.625, 0.1376], ["Ge", 0.875, 0.875, 0.1376], ["Ge", 0.9963, 0.0029, 0.0911], ["Ge", 0.2525, 0.2489, 0.0914], ["Ge", 0.9985, 0.5, 0.0906], ["Ge", 0.2503, 0.7462, 0.0898], ["Ge", 0.5021, 0.9994, 0.0916], ["Ge", 0.7504, 0.2503, 0.0891], ["Ge", 0.4952, 0.5033, 0.0895], ["Ge", 0.7506, 0.7473, 0.092], ["Ge", 0.1215, 0.3703, 0.046], ["Ge", 0.389, 0.1332, 0.045], ["Ge", 0.116, 0.8687, 0.0467], ["Ge", 0.3668, 0.6219, 0.0388], ["Ge", 0.6223, 0.3776, 0.0439], ["Ge", 0.8704, 0.121, 0.0409], ["Ge", 0.6207, 0.8671, 0.047], ["Ge", 0.8741, 0.625, 0.0442], ["Ge", 0.0236, 0.227, 0.9975], ["Ge", 0.2426, 0.0101, 0.012], ["Ge", 0.9723, 0.7713, 0.9971], ["Ge", 0.2469, 0.4745, 0.9957], ["Ge", 0.485, 0.28, 0.9941], ["Ge", 0.7531, 0.9739, 0.0006], ["Ge", 0.52, 0.7295, 0.9963], ["Ge", 0.7312, 0.5184, 0.9981], ["O", 0.3985, 0.564, 0.917], ["Sc", 0.7888, 0.776, 0.6111], ["O", 0.3902, 0.8661, 0.4818], ["Sc", 0.3946, 0.3745, 0.5513], ["O", 0.3066, 0.5128, 0.5764], ["Sc", 0.9164, 0.1464, 0.8757], ["O", 0.2317, 0.1092, 0.6379], ["Sc", 0.9727, 0.3358, 0.6502], ["O", 0.859, 0.4962, 0.768], ["O", 0.7563, 0.2117, 0.8952], ["O", 0.1688, 0.7696, 0.7175], ["Sc", 0.5449, 0.1561, 0.6224], ["Ta", 0.7655, 0.2545, 0.5693], ["O", 0.2314, 0.6899, 0.5087], ["Sc", 0.6338, 0.6693, 0.5386], ["Sc", 0.83, 0.6569, 0.9128], ["Sc", 0.6615, 0.0649, 0.8962], ["O", 0.7717, 0.2545, 0.7382], ["O", 0.6913, 0.7387, 0.8866], ["Sc", 0.9422, 0.6183, 0.8255], ["O", 0.4621, 0.0108, 0.6022], ["O", 0.6343, 0.9572, 0.8353], ["Ta", 0.9228, 0.5512, 0.5714], ["O", 0.462, 0.6994, 0.5558], ["Sc", 0.4168, 0.3865, 0.9066], ["Ta", 0.4289, 0.4995, 0.7255], ["O", 0.0047, 0.7228, 0.9449], ["Sc", 0.3183, 0.2514, 0.6552], ["Sc", 0.6336, 0.1385, 0.7271], ["O", 0.4799, 0.0364, 0.8913], ["O", 0.8452, 0.4013, 0.5647], ["O", 0.5275, 0.2513, 0.7691], ["Sc", 0.0715, 0.7561, 0.6557], ["O", 0.1541, 0.3306, 0.6497], ["O", 0.6342, 0.3052, 0.595], ["O", 0.3799, 0.8163, 0.6586], ["O", 0.2346, 0.7737, 0.8969], ["O", 0.406, 0.6582, 0.7214], ["O", 0.1116, 0.8442, 0.8244], ["O", 0.2883, 0.6237, 0.832], ["Sc", 0.0926, 0.369, 0.8917], ["O", 0.0713, 0.5379, 0.8617], ["Sc", 0.0444, 0.8322, 0.7657], ["O", 0.2941, 0.1244, 0.8016], ["O", 0.0601, 0.0206, 0.7519], ["O", 0.8241, 0.5451, 0.865], ["O", 0.9015, 0.9977, 0.5001], ["O", 0.8232, 0.996, 0.8752], ["Sc", 0.2992, 0.9528, 0.6271], ["Sc", 0.1275, 0.065, 0.6877], ["O", 0.7582, 0.6128, 0.5771], ["O", 0.6484, 0.827, 0.5718], ["Ta", 0.5562, 0.3635, 0.8136], ["O", 0.9359, 0.7487, 0.7059], ["Sc", 0.9032, 0.122, 0.7385], ["O", 0.5208, 0.0128, 0.7584], ["O", 0.7112, 0.0863, 0.5808], ["O", 0.4821, 0.7826, 0.9451], ["Sc", 0.2014, 0.4972, 0.6351], ["O", 0.3717, 0.8399, 0.7759], ["O", 0.9224, 0.7545, 0.8688], ["O", 0.5045, 0.4974, 0.7852], ["Ta", 0.3243, 0.8145, 0.7143], ["O", 0.1291, 0.9106, 0.6495], ["O", 0.7376, 0.2182, 0.5085], ["O", 0.8741, 0.383, 0.4726], ["O", 0.0294, 0.2437, 0.9402], ["Sc", 0.2345, 0.5914, 0.8958], ["O", 0.9486, 0.6928, 0.6077], ["O", 0.5108, 0.4716, 0.5142], ["O", 0.6715, 0.0235, 0.958], ["O", 0.7931, 0.4877, 0.9471], ["O", 0.0866, 0.3423, 0.7864], ["Sc", 0.7814, 0.8434, 0.7301], ["O", 0.366, 0.3806, 0.9799], ["O", 0.7643, 0.0121, 0.7409], ["O", 0.8605, 0.9252, 0.5895], ["Sc", 0.4822, 0.8934, 0.5576], ["O", 0.6383, 0.7881, 0.768], ["Ta", 0.5342, 0.8829, 0.7965], ["O", 0.4703, 0.1736, 0.685], ["O", 0.4571, 0.8044, 0.8527], ["O", 0.2995, 0.2958, 0.5068], ["Sc", 0.28, 0.7894, 0.8306], ["O", 0.5739, 0.985, 0.5081], ["Sc", 0.7521, 0.3919, 0.8875], ["Sc", 0.7839, 0.8541, 0.8438], ["Sc", 0.7463, 0.422, 0.7218], ["Sc", 0.8979, 0.3371, 0.8012], ["O", 0.9392, 0.0477, 0.6747], ["Sc", 0.1904, 0.4959, 0.8084], ["Sc", 0.3766, 0.1232, 0.7436], ["O", 0.0332, 0.4721, 0.6045], ["O", 0.3418, 0.4366, 0.6763], ["Ta", 0.2968, 0.6858, 0.5652], ["O", 0.6279, 0.6296, 0.471], ["O", 0.1178, 0.1289, 0.4831], ["O", 0.6863, 0.1126, 0.6638], ["O", 0.9278, 0.3366, 0.8649], ["O", 0.7185, 0.3485, 0.8201], ["O", 0.8511, 0.8624, 0.9815], ["O", 0.9321, 0.1618, 0.8045], ["Sc", 0.9673, 0.578, 0.7232], ["O", 0.0309, 0.0031, 0.9147], ["O", 0.8779, 0.2059, 0.6148], ["Sc", 0.1573, 0.3617, 0.7209], ["O", 0.8762, 0.8088, 0.7867], ["O", 0.2763, 0.9768, 0.9578], ["O", 0.5765, 0.4702, 0.8742], ["O", 0.4637, 0.2814, 0.8544], ["O", 0.2963, 0.982, 0.7114], ["O", 0.9839, 0.5643, 0.5144], ["O", 0.1407, 0.1188, 0.9895], ["Sc", 0.3646, 0.1383, 0.8611], ["Sc", 0.0661, 0.8417, 0.8908], ["O", 0.0637, 0.6209, 0.7775], ["O", 0.1062, 0.5278, 0.6905], ["Ta", 0.8144, 0.0341, 0.6362], ["O", 0.1964, 0.6762, 0.6158], ["O", 0.1069, 0.183, 0.8658], ["O", 0.2919, 0.439, 0.7584], ["O", 0.3041, 0.855, 0.571], ["O", 0.8671, 0.4603, 0.6794], ["O", 0.2903, 0.2167, 0.9162], ["O", 0.5813, 0.4621, 0.7055], ["O", 0.237, 0.2061, 0.7189], ["O", 0.4099, 0.2662, 0.6003], ["O", 0.0061, 0.2526, 0.7075], ["Ta", 0.1693, 0.1, 0.9207], ["Sc", 0.1202, 0.1613, 0.7977], ["Sc", 0.385, 0.8997, 0.911], ["O", 0.1661, 0.488, 0.9474], ["Sc", 0.7579, 0.9544, 0.5338], ["O", 0.2507, 0.0016, 0.8793], ["O", 0.5384, 0.2795, 0.9422], ["O", 0.6309, 0.6285, 0.9775], ["Sc", 0.5324, 0.6543, 0.8887], ["O", 0.7587, 0.8808, 0.6622], ["O", 0.2542, 0.4138, 0.8682], ["O", 0.7589, 0.7841, 0.5037]]}, "definitions": "The barrier for holes is the channel's valence edge less the insulator's, and that for electrons is the insulator's conduction edge less the channel's. By our own rule, the glass's valence edge passes over one filled level for every 20 anions, which in oxides usually puts it 0.2 to 0.7 eV under the highest, and with nitrogen can put it further. Its conduction edge passes over up to as many empty levels that are spread over fewer than ten atoms.", "run_times": ["r²SCAN and HSE06 on the channel's crystal in our DFT code (8 atoms): 44 s on 16 vCPUs (Intel Xeon).", "melt, quench and vibrations of the glass with PET-MAD, 6 runs (108 atoms): 968 to 3,310 s each on 4 vCPUs (AMD EPYC, Intel Xeon).", "r²SCAN relaxation of the glass in our DFT code, 6 runs (108 atoms): 245 to 1,300 s each on 16 vCPUs (AMD EPYC, Intel Xeon).", "levels of the glass in our DFT code, once with HSE06 and twice with dielectric-dependent PBE0, 6 runs (108 atoms): 256 to 630 s each on 16 vCPUs (AMD EPYC, Intel Xeon).", "melt and quench of the insulator on the channel with PET-MAD, 10 runs (228 atoms): 744 to 1,160 s each on 16 vCPUs (Intel Xeon).", "r²SCAN relaxation of the stack in our DFT code, 10 runs (228 atoms): 250 to 627 s each on 16 vCPUs (Intel Xeon)."]}